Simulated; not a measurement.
{"series": "X• + HF → X–F + H (X is the site's own atom), at the dangling bond that H110 leaves in a stack of SiO₂ on Si(001) (model 3), and in stacks of the same bonding, by the channel's share of Ge", "what_changes": "the channel's share of Ge", "about": "These values are gathered from the members' own records, and the series may have further members that aren't given here. A pair of members is compared in the methods that have both. The methods disagree on it if two put it in opposite orders, each by more than any stated margin, and it's otherwise too close to tell if one is within that margin. Signs are counted likewise. A percentage is null where the mean size is within the margin. Agreement between methods doesn't show that they're right.", "quantities": [{"quantity": "the barrier from the start, in eV", "methods_and_checks": [{"for": ["0%: a dangling bond on Si, backed by three Si, with Si"], "about": "Plane-wave PAW DFT, with waves that fade out about a cutoff of 510 eV and end at 561, the one k-point (¼, ¼, ¼) and 0.01 eV of Gaussian smearing. A learned potential proposed each route, and r²SCAN and HSE06 each relaxed its ends and its elastic band, unless a member's note says otherwise. The other hybrids are single points on HSE06's path, and the other functionals on r²SCAN's. Each member has its own lowest route, so the partner atoms can differ, as well as what the series changes. A route has a start and an end. Each is this route's own local minimum, with the reactants or the products side by side, and their lowest form can lie well under it. A site alone was relaxed once from the clean stack's structure, with no search for lower forms. Against 10 measured activation energies of H₂'s reaction with dangling bonds and of the H's loss, with zero-point terms, HSE06 was 0.35 eV off on average (16% of their size). That missed our marks, but beat predicting no change between like cases. The others' mean misses were: HISS 0.36 eV (17%), r²SCAN 0.39 eV (18%). At the Si and Ge of a channel, its barriers counted from H₂ in the gas were on average 0.33 eV too low (21%), and its energies to free an H atom 0.48 eV too high (18%). Some of the measured barriers count from H₂ dissolved in the oxide, which could move that first error by 0.1 eV (6%) either way. Those are all in Si, SiGe, SiC or SiO₂, and no other material's, passivant's or step's energy was checked. On SiO₂ on Si(001) (model 3): The disorder of so small a cell leaves a built-in field of about 0.5 V/nm in the film, in HSE06, which shifts its levels with depth."}, {"for": ["25%: a dangling bond on Si, backed by three Si, with Si₀.₇₅Ge₀.₂₅"], "about": "Plane-wave PAW DFT, with waves that fade out about a cutoff of 510 eV and end at 561, the one k-point (¼, ¼, ¼) and 0.01 eV of Gaussian smearing. A learned potential proposed each route, and r²SCAN and HSE06 each relaxed its ends and its elastic band, unless a member's note says otherwise. The other hybrids are single points on HSE06's path, and the other functionals on r²SCAN's. Each member has its own lowest route, so the partner atoms can differ, as well as what the series changes. A route has a start and an end. Each is this route's own local minimum, with the reactants or the products side by side, and their lowest form can lie well under it. A site alone was relaxed once from the clean stack's structure, with no search for lower forms. Against 10 measured activation energies of H₂'s reaction with dangling bonds and of the H's loss, with zero-point terms, HSE06 was 0.35 eV off on average (16% of their size). That missed our marks, but beat predicting no change between like cases. The others' mean misses were: HISS 0.36 eV (17%), r²SCAN 0.39 eV (18%). At the Si and Ge of a channel, its barriers counted from H₂ in the gas were on average 0.33 eV too low (21%), and its energies to free an H atom 0.48 eV too high (18%). Some of the measured barriers count from H₂ dissolved in the oxide, which could move that first error by 0.1 eV (6%) either way. Those are all in Si, SiGe, SiC or SiO₂, and no other material's, passivant's or step's energy was checked. On SiO₂ on strained Si₀.₇₅Ge₀.₂₅(001): The disorder of so small a cell leaves a built-in field of about 0.5 V/nm in the film, in HSE06, which shifts its levels with depth. The alloy's order has two planes of pure Si and two of half Ge in turn, which a trend with depth will follow. The three planes beside interface 2 have no Ge."}, {"for": ["50%: a dangling bond on Si, backed by two Si and one Ge, with Si₀.₅Ge₀.₅"], "about": "Plane-wave PAW DFT, with waves that fade out about a cutoff of 510 eV and end at 561, the one k-point (¼, ¼, ¼) and 0.01 eV of Gaussian smearing. A learned potential proposed each route, and r²SCAN and HSE06 each relaxed its ends and its elastic band, unless a member's note says otherwise. The other hybrids are single points on HSE06's path, and the other functionals on r²SCAN's. Each member has its own lowest route, so the partner atoms can differ, as well as what the series changes. A route has a start and an end. Each is this route's own local minimum, with the reactants or the products side by side, and their lowest form can lie well under it. A site alone was relaxed once from the clean stack's structure, with no search for lower forms. Against 10 measured activation energies of H₂'s reaction with dangling bonds and of the H's loss, with zero-point terms, HSE06 was 0.35 eV off on average (16% of their size). That missed our marks, but beat predicting no change between like cases. The others' mean misses were: HISS 0.36 eV (17%), r²SCAN 0.39 eV (18%). At the Si and Ge of a channel, its barriers counted from H₂ in the gas were on average 0.33 eV too low (21%), and its energies to free an H atom 0.48 eV too high (18%). Some of the measured barriers count from H₂ dissolved in the oxide, which could move that first error by 0.1 eV (6%) either way. Those are all in Si, SiGe, SiC or SiO₂, and no other material's, passivant's or step's energy was checked. On SiO₂ on strained Si₀.₅Ge₀.₅(001): The disorder of so small a cell leaves a built-in field of about 0.5 V/nm in the film, in HSE06, which shifts its levels with depth."}], "members": [{"member": "0%: a dangling bond on Si, backed by three Si, with Si", "note": "In HSE06 and r²SCAN the H that is given off ends bonded to Si7 and Si15, and not as a free atom. In r²SCAN another route's end, with the products placed otherwise, lies 0.09 eV under this one's, so the barrier from there is that much higher.", "HSE06": 1.1, "HISS": 1.26, "LC-ωPBE": 1.3, "r²SCAN": 1.04, "r²SCAN+rVV10": 1.05, "RPBE": 0.92}, {"member": "25%: a dangling bond on Si, backed by three Si, with Si₀.₇₅Ge₀.₂₅", "note": "In HSE06 the H that is given off ends bonded to Si15, and not as a free atom. In r²SCAN the H that is given off ends bonded to Si7 and Si15, and not as a free atom. In r²SCAN another route's end, with the products placed otherwise, lies 0.14 eV under this one's, so the barrier from there is that much higher. The two paths differ in whether Si7–H210 changes, so some of the functionals' spread may come from that.", "HSE06": 1.09, "HISS": 1.26, "LC-ωPBE": 1.29, "r²SCAN": 1.03, "r²SCAN+rVV10": 1.04, "RPBE": 0.91}, {"member": "50%: a dangling bond on Si, backed by two Si and one Ge, with Si₀.₅Ge₀.₅", "note": "In HSE06 the step between the relaxed ends differs from its name, as Si7–Ge15 also breaks. In HSE06 and r²SCAN the H that is given off ends bonded to Si7, and not as a free atom. The two paths differ in whether Si7–Ge15 changes, so some of the functionals' spread may come from that.", "HSE06": 1.37, "HISS": 1.49, "LC-ωPBE": 1.36, "r²SCAN": 1.22, "r²SCAN+rVV10": 1.22, "RPBE": 1.08}], "agreement": {"margin": 0.05, "all methods": {"on_each_member's_sign": {"agree": 3, "disagree": 0}, "on_each_pair's_order": {"agree": 2, "disagree": 0, "too_close_to_tell": 1}}, "HISS against HSE06": {"on_each_member's_sign": {"agree": 3, "disagree": 0}, "on_each_pair's_order": {"agree": 2, "disagree": 0, "too_close_to_tell": 1}, "mean_difference": 0.15, "mean_absolute_difference_as_percent_of_the_mean_size": 12.6, "mean_absolute_difference_in_changes_between_members_as_percent_of_their_mean_size": 17.9}, "LC-ωPBE against HSE06": {"on_each_member's_sign": {"agree": 3, "disagree": 0}, "on_each_pair's_order": {"agree": 2, "disagree": 0, "too_close_to_tell": 1}, "mean_difference": 0.13, "mean_absolute_difference_as_percent_of_the_mean_size": 11.5, "mean_absolute_difference_in_changes_between_members_as_percent_of_their_mean_size": 75.0}, "r²SCAN against HSE06": {"on_each_member's_sign": {"agree": 3, "disagree": 0}, "on_each_pair's_order": {"agree": 2, "disagree": 0, "too_close_to_tell": 1}, "mean_difference": -0.09, "mean_absolute_difference_as_percent_of_the_mean_size": 7.6, "mean_absolute_difference_in_changes_between_members_as_percent_of_their_mean_size": 32.1}, "r²SCAN+rVV10 against HSE06": {"on_each_member's_sign": {"agree": 3, "disagree": 0}, "on_each_pair's_order": {"agree": 2, "disagree": 0, "too_close_to_tell": 1}, "mean_difference": -0.0833, "mean_absolute_difference_as_percent_of_the_mean_size": 7.0, "mean_absolute_difference_in_changes_between_members_as_percent_of_their_mean_size": 35.7}, "RPBE against HSE06": {"on_each_member's_sign": {"agree": 3, "disagree": 0}, "on_each_pair's_order": {"agree": 2, "disagree": 0, "too_close_to_tell": 1}, "mean_difference": -0.217, "mean_absolute_difference_as_percent_of_the_mean_size": 18.3, "mean_absolute_difference_in_changes_between_members_as_percent_of_their_mean_size": 39.3}}}, {"quantity": "the reverse barrier, in eV", "methods_and_checks": [{"for": ["0%: a dangling bond on Si, backed by three Si, with Si"], "about": "Plane-wave PAW DFT, with waves that fade out about a cutoff of 510 eV and end at 561, the one k-point (¼, ¼, ¼) and 0.01 eV of Gaussian smearing. A learned potential proposed each route, and r²SCAN and HSE06 each relaxed its ends and its elastic band, unless a member's note says otherwise. The other hybrids are single points on HSE06's path, and the other functionals on r²SCAN's. Each member has its own lowest route, so the partner atoms can differ, as well as what the series changes. A route has a start and an end. Each is this route's own local minimum, with the reactants or the products side by side, and their lowest form can lie well under it. A site alone was relaxed once from the clean stack's structure, with no search for lower forms. Against 10 measured activation energies of H₂'s reaction with dangling bonds and of the H's loss, with zero-point terms, HSE06 was 0.35 eV off on average (16% of their size). That missed our marks, but beat predicting no change between like cases. The others' mean misses were: HISS 0.36 eV (17%), r²SCAN 0.39 eV (18%). At the Si and Ge of a channel, its barriers counted from H₂ in the gas were on average 0.33 eV too low (21%), and its energies to free an H atom 0.48 eV too high (18%). Some of the measured barriers count from H₂ dissolved in the oxide, which could move that first error by 0.1 eV (6%) either way. Those are all in Si, SiGe, SiC or SiO₂, and no other material's, passivant's or step's energy was checked. On SiO₂ on Si(001) (model 3): The disorder of so small a cell leaves a built-in field of about 0.5 V/nm in the film, in HSE06, which shifts its levels with depth."}, {"for": ["25%: a dangling bond on Si, backed by three Si, with Si₀.₇₅Ge₀.₂₅"], "about": "Plane-wave PAW DFT, with waves that fade out about a cutoff of 510 eV and end at 561, the one k-point (¼, ¼, ¼) and 0.01 eV of Gaussian smearing. A learned potential proposed each route, and r²SCAN and HSE06 each relaxed its ends and its elastic band, unless a member's note says otherwise. The other hybrids are single points on HSE06's path, and the other functionals on r²SCAN's. Each member has its own lowest route, so the partner atoms can differ, as well as what the series changes. A route has a start and an end. Each is this route's own local minimum, with the reactants or the products side by side, and their lowest form can lie well under it. A site alone was relaxed once from the clean stack's structure, with no search for lower forms. Against 10 measured activation energies of H₂'s reaction with dangling bonds and of the H's loss, with zero-point terms, HSE06 was 0.35 eV off on average (16% of their size). That missed our marks, but beat predicting no change between like cases. The others' mean misses were: HISS 0.36 eV (17%), r²SCAN 0.39 eV (18%). At the Si and Ge of a channel, its barriers counted from H₂ in the gas were on average 0.33 eV too low (21%), and its energies to free an H atom 0.48 eV too high (18%). Some of the measured barriers count from H₂ dissolved in the oxide, which could move that first error by 0.1 eV (6%) either way. Those are all in Si, SiGe, SiC or SiO₂, and no other material's, passivant's or step's energy was checked. On SiO₂ on strained Si₀.₇₅Ge₀.₂₅(001): The disorder of so small a cell leaves a built-in field of about 0.5 V/nm in the film, in HSE06, which shifts its levels with depth. The alloy's order has two planes of pure Si and two of half Ge in turn, which a trend with depth will follow. The three planes beside interface 2 have no Ge."}, {"for": ["50%: a dangling bond on Si, backed by two Si and one Ge, with Si₀.₅Ge₀.₅"], "about": "Plane-wave PAW DFT, with waves that fade out about a cutoff of 510 eV and end at 561, the one k-point (¼, ¼, ¼) and 0.01 eV of Gaussian smearing. A learned potential proposed each route, and r²SCAN and HSE06 each relaxed its ends and its elastic band, unless a member's note says otherwise. The other hybrids are single points on HSE06's path, and the other functionals on r²SCAN's. Each member has its own lowest route, so the partner atoms can differ, as well as what the series changes. A route has a start and an end. Each is this route's own local minimum, with the reactants or the products side by side, and their lowest form can lie well under it. A site alone was relaxed once from the clean stack's structure, with no search for lower forms. Against 10 measured activation energies of H₂'s reaction with dangling bonds and of the H's loss, with zero-point terms, HSE06 was 0.35 eV off on average (16% of their size). That missed our marks, but beat predicting no change between like cases. The others' mean misses were: HISS 0.36 eV (17%), r²SCAN 0.39 eV (18%). At the Si and Ge of a channel, its barriers counted from H₂ in the gas were on average 0.33 eV too low (21%), and its energies to free an H atom 0.48 eV too high (18%). Some of the measured barriers count from H₂ dissolved in the oxide, which could move that first error by 0.1 eV (6%) either way. Those are all in Si, SiGe, SiC or SiO₂, and no other material's, passivant's or step's energy was checked. On SiO₂ on strained Si₀.₅Ge₀.₅(001): The disorder of so small a cell leaves a built-in field of about 0.5 V/nm in the film, in HSE06, which shifts its levels with depth."}], "members": [{"member": "0%: a dangling bond on Si, backed by three Si, with Si", "note": "In HSE06 and r²SCAN the H that is given off ends bonded to Si7 and Si15, and not as a free atom. In r²SCAN another route's end, with the products placed otherwise, lies 0.09 eV under this one's, so the barrier from there is that much higher.", "HSE06": 1.35, "HISS": 1.56, "LC-ωPBE": 1.51, "r²SCAN": 1.41, "r²SCAN+rVV10": 1.38, "RPBE": 1.17}, {"member": "25%: a dangling bond on Si, backed by three Si, with Si₀.₇₅Ge₀.₂₅", "note": "In HSE06 the H that is given off ends bonded to Si15, and not as a free atom. In r²SCAN the H that is given off ends bonded to Si7 and Si15, and not as a free atom. In r²SCAN another route's end, with the products placed otherwise, lies 0.14 eV under this one's, so the barrier from there is that much higher. The two paths differ in whether Si7–H210 changes, so some of the functionals' spread may come from that.", "HSE06": 1.36, "HISS": 1.57, "LC-ωPBE": 1.56, "r²SCAN": 1.41, "r²SCAN+rVV10": 1.38, "RPBE": 1.17}, {"member": "50%: a dangling bond on Si, backed by two Si and one Ge, with Si₀.₅Ge₀.₅", "note": "In HSE06 the step between the relaxed ends differs from its name, as Si7–Ge15 also breaks. In HSE06 and r²SCAN the H that is given off ends bonded to Si7, and not as a free atom. The two paths differ in whether Si7–Ge15 changes, so some of the functionals' spread may come from that.", "HSE06": 2.05, "HISS": 2.17, "LC-ωPBE": 1.97, "r²SCAN": 2.09, "r²SCAN+rVV10": 2.08, "RPBE": 1.9}], "agreement": {"margin": 0.05, "all methods": {"on_each_member's_sign": {"agree": 3, "disagree": 0}, "on_each_pair's_order": {"agree": 2, "disagree": 0, "too_close_to_tell": 1}}, "HISS against HSE06": {"on_each_member's_sign": {"agree": 3, "disagree": 0}, "on_each_pair's_order": {"agree": 2, "disagree": 0, "too_close_to_tell": 1}, "mean_difference": 0.18, "mean_absolute_difference_as_percent_of_the_mean_size": 11.3, "mean_absolute_difference_in_changes_between_members_as_percent_of_their_mean_size": 12.9}, "LC-ωPBE against HSE06": {"on_each_member's_sign": {"agree": 3, "disagree": 0}, "on_each_pair's_order": {"agree": 2, "disagree": 0, "too_close_to_tell": 1}, "mean_difference": 0.0933, "mean_absolute_difference_as_percent_of_the_mean_size": 9.2, "mean_absolute_difference_in_changes_between_members_as_percent_of_their_mean_size": 40.0}, "r²SCAN against HSE06": {"on_each_member's_sign": {"agree": 3, "disagree": 0}, "on_each_pair's_order": {"agree": 2, "disagree": 0, "too_close_to_tell": 1}, "mean_difference": 0.05, "mean_absolute_difference_as_percent_of_the_mean_size": 3.2, "mean_absolute_difference_in_changes_between_members_as_percent_of_their_mean_size": 2.9}, "r²SCAN+rVV10 against HSE06": {"on_each_member's_sign": {"agree": 3, "disagree": 0}, "on_each_pair's_order": {"agree": 2, "disagree": 0, "too_close_to_tell": 1}, "mean_difference": 0.0267, "mean_absolute_difference_as_percent_of_the_mean_size": 1.7, "mean_absolute_difference_in_changes_between_members_as_percent_of_their_mean_size": 1.4}, "RPBE against HSE06": {"on_each_member's_sign": {"agree": 3, "disagree": 0}, "on_each_pair's_order": {"agree": 2, "disagree": 0, "too_close_to_tell": 1}, "mean_difference": -0.173, "mean_absolute_difference_as_percent_of_the_mean_size": 10.9, "mean_absolute_difference_in_changes_between_members_as_percent_of_their_mean_size": 5.7}}}, {"quantity": "the reaction energy, in eV", "methods_and_checks": [{"for": ["0%: a dangling bond on Si, backed by three Si, with Si"], "about": "Plane-wave PAW DFT, with waves that fade out about a cutoff of 510 eV and end at 561, the one k-point (¼, ¼, ¼) and 0.01 eV of Gaussian smearing. A learned potential proposed each route, and r²SCAN and HSE06 each relaxed its ends and its elastic band, unless a member's note says otherwise. The other hybrids are single points on HSE06's path, and the other functionals on r²SCAN's. Each member has its own lowest route, so the partner atoms can differ, as well as what the series changes. A route has a start and an end. Each is this route's own local minimum, with the reactants or the products side by side, and their lowest form can lie well under it. A site alone was relaxed once from the clean stack's structure, with no search for lower forms. Against 10 measured activation energies of H₂'s reaction with dangling bonds and of the H's loss, with zero-point terms, HSE06 was 0.35 eV off on average (16% of their size). That missed our marks, but beat predicting no change between like cases. The others' mean misses were: HISS 0.36 eV (17%), r²SCAN 0.39 eV (18%). At the Si and Ge of a channel, its barriers counted from H₂ in the gas were on average 0.33 eV too low (21%), and its energies to free an H atom 0.48 eV too high (18%). Some of the measured barriers count from H₂ dissolved in the oxide, which could move that first error by 0.1 eV (6%) either way. Those are all in Si, SiGe, SiC or SiO₂, and no other material's, passivant's or step's energy was checked. On SiO₂ on Si(001) (model 3): The disorder of so small a cell leaves a built-in field of about 0.5 V/nm in the film, in HSE06, which shifts its levels with depth."}, {"for": ["25%: a dangling bond on Si, backed by three Si, with Si₀.₇₅Ge₀.₂₅"], "about": "Plane-wave PAW DFT, with waves that fade out about a cutoff of 510 eV and end at 561, the one k-point (¼, ¼, ¼) and 0.01 eV of Gaussian smearing. A learned potential proposed each route, and r²SCAN and HSE06 each relaxed its ends and its elastic band, unless a member's note says otherwise. The other hybrids are single points on HSE06's path, and the other functionals on r²SCAN's. Each member has its own lowest route, so the partner atoms can differ, as well as what the series changes. A route has a start and an end. Each is this route's own local minimum, with the reactants or the products side by side, and their lowest form can lie well under it. A site alone was relaxed once from the clean stack's structure, with no search for lower forms. Against 10 measured activation energies of H₂'s reaction with dangling bonds and of the H's loss, with zero-point terms, HSE06 was 0.35 eV off on average (16% of their size). That missed our marks, but beat predicting no change between like cases. The others' mean misses were: HISS 0.36 eV (17%), r²SCAN 0.39 eV (18%). At the Si and Ge of a channel, its barriers counted from H₂ in the gas were on average 0.33 eV too low (21%), and its energies to free an H atom 0.48 eV too high (18%). Some of the measured barriers count from H₂ dissolved in the oxide, which could move that first error by 0.1 eV (6%) either way. Those are all in Si, SiGe, SiC or SiO₂, and no other material's, passivant's or step's energy was checked. On SiO₂ on strained Si₀.₇₅Ge₀.₂₅(001): The disorder of so small a cell leaves a built-in field of about 0.5 V/nm in the film, in HSE06, which shifts its levels with depth. The alloy's order has two planes of pure Si and two of half Ge in turn, which a trend with depth will follow. The three planes beside interface 2 have no Ge."}, {"for": ["50%: a dangling bond on Si, backed by two Si and one Ge, with Si₀.₅Ge₀.₅"], "about": "Plane-wave PAW DFT, with waves that fade out about a cutoff of 510 eV and end at 561, the one k-point (¼, ¼, ¼) and 0.01 eV of Gaussian smearing. A learned potential proposed each route, and r²SCAN and HSE06 each relaxed its ends and its elastic band, unless a member's note says otherwise. The other hybrids are single points on HSE06's path, and the other functionals on r²SCAN's. Each member has its own lowest route, so the partner atoms can differ, as well as what the series changes. A route has a start and an end. Each is this route's own local minimum, with the reactants or the products side by side, and their lowest form can lie well under it. A site alone was relaxed once from the clean stack's structure, with no search for lower forms. Against 10 measured activation energies of H₂'s reaction with dangling bonds and of the H's loss, with zero-point terms, HSE06 was 0.35 eV off on average (16% of their size). That missed our marks, but beat predicting no change between like cases. The others' mean misses were: HISS 0.36 eV (17%), r²SCAN 0.39 eV (18%). At the Si and Ge of a channel, its barriers counted from H₂ in the gas were on average 0.33 eV too low (21%), and its energies to free an H atom 0.48 eV too high (18%). Some of the measured barriers count from H₂ dissolved in the oxide, which could move that first error by 0.1 eV (6%) either way. Those are all in Si, SiGe, SiC or SiO₂, and no other material's, passivant's or step's energy was checked. On SiO₂ on strained Si₀.₅Ge₀.₅(001): The disorder of so small a cell leaves a built-in field of about 0.5 V/nm in the film, in HSE06, which shifts its levels with depth."}], "members": [{"member": "0%: a dangling bond on Si, backed by three Si, with Si", "note": "In HSE06 and r²SCAN the H that is given off ends bonded to Si7 and Si15, and not as a free atom. In r²SCAN another route's end, with the products placed otherwise, lies 0.09 eV under this one's, so the barrier from there is that much higher.", "HSE06": -0.25, "HISS": -0.29, "LC-ωPBE": -0.21, "r²SCAN": -0.37, "r²SCAN+rVV10": -0.34, "RPBE": -0.25}, {"member": "25%: a dangling bond on Si, backed by three Si, with Si₀.₇₅Ge₀.₂₅", "note": "In HSE06 the H that is given off ends bonded to Si15, and not as a free atom. In r²SCAN the H that is given off ends bonded to Si7 and Si15, and not as a free atom. In r²SCAN another route's end, with the products placed otherwise, lies 0.14 eV under this one's, so the barrier from there is that much higher. The two paths differ in whether Si7–H210 changes, so some of the functionals' spread may come from that.", "HSE06": -0.27, "HISS": -0.32, "LC-ωPBE": -0.27, "r²SCAN": -0.37, "r²SCAN+rVV10": -0.34, "RPBE": -0.26}, {"member": "50%: a dangling bond on Si, backed by two Si and one Ge, with Si₀.₅Ge₀.₅", "note": "In HSE06 the step between the relaxed ends differs from its name, as Si7–Ge15 also breaks. In HSE06 and r²SCAN the H that is given off ends bonded to Si7, and not as a free atom. The two paths differ in whether Si7–Ge15 changes, so some of the functionals' spread may come from that.", "HSE06": -0.68, "HISS": -0.68, "LC-ωPBE": -0.6, "r²SCAN": -0.87, "r²SCAN+rVV10": -0.86, "RPBE": -0.82}], "agreement": {"margin": 0.05, "all methods": {"on_each_member's_sign": {"agree": 3, "disagree": 0}, "on_each_pair's_order": {"agree": 2, "disagree": 0, "too_close_to_tell": 1}}, "HISS against HSE06": {"on_each_member's_sign": {"agree": 3, "disagree": 0}, "on_each_pair's_order": {"agree": 2, "disagree": 0, "too_close_to_tell": 1}, "mean_difference": -0.03, "mean_absolute_difference_as_percent_of_the_mean_size": 7.5, "mean_absolute_difference_in_changes_between_members_as_percent_of_their_mean_size": 11.6}, "LC-ωPBE against HSE06": {"on_each_member's_sign": {"agree": 3, "disagree": 0}, "on_each_pair's_order": {"agree": 2, "disagree": 0, "too_close_to_tell": 1}, "mean_difference": 0.04, "mean_absolute_difference_as_percent_of_the_mean_size": 10.0, "mean_absolute_difference_in_changes_between_members_as_percent_of_their_mean_size": 18.6}, "r²SCAN against HSE06": {"on_each_member's_sign": {"agree": 3, "disagree": 0}, "on_each_pair's_order": {"agree": 2, "disagree": 0, "too_close_to_tell": 1}, "mean_difference": -0.137, "mean_absolute_difference_as_percent_of_the_mean_size": 34.2, "mean_absolute_difference_in_changes_between_members_as_percent_of_their_mean_size": 20.9}, "r²SCAN+rVV10 against HSE06": {"on_each_member's_sign": {"agree": 3, "disagree": 0}, "on_each_pair's_order": {"agree": 2, "disagree": 0, "too_close_to_tell": 1}, "mean_difference": -0.113, "mean_absolute_difference_as_percent_of_the_mean_size": 28.3, "mean_absolute_difference_in_changes_between_members_as_percent_of_their_mean_size": 25.6}, "RPBE against HSE06": {"on_each_member's_sign": {"agree": 3, "disagree": 0}, "on_each_pair's_order": {"agree": 2, "disagree": 0, "too_close_to_tell": 1}, "mean_difference": -0.0433, "mean_absolute_difference_as_percent_of_the_mean_size": 12.5, "mean_absolute_difference_in_changes_between_members_as_percent_of_their_mean_size": 34.9}}}, {"quantity": "the top's height over the separated reactants, with the site neutral, any molecule in the gas and any carrier at the band edge of the material that each member names, in eV", "methods_and_checks": [{"for": ["0%: a dangling bond on Si, backed by three Si, with Si"], "about": "Plane-wave PAW DFT, with waves that fade out about a cutoff of 510 eV and end at 561, the one k-point (¼, ¼, ¼) and 0.01 eV of Gaussian smearing. A learned potential proposed each route, and r²SCAN and HSE06 each relaxed its ends and its elastic band, unless a member's note says otherwise. The other hybrids are single points on HSE06's path, and the other functionals on r²SCAN's. Each member has its own lowest route, so the partner atoms can differ, as well as what the series changes. A route has a start and an end. Each is this route's own local minimum, with the reactants or the products side by side, and their lowest form can lie well under it. A site alone was relaxed once from the clean stack's structure, with no search for lower forms. Against 10 measured activation energies of H₂'s reaction with dangling bonds and of the H's loss, with zero-point terms, HSE06 was 0.35 eV off on average (16% of their size). That missed our marks, but beat predicting no change between like cases. The others' mean misses were: HISS 0.36 eV (17%), r²SCAN 0.39 eV (18%). At the Si and Ge of a channel, its barriers counted from H₂ in the gas were on average 0.33 eV too low (21%), and its energies to free an H atom 0.48 eV too high (18%). Some of the measured barriers count from H₂ dissolved in the oxide, which could move that first error by 0.1 eV (6%) either way. Those are all in Si, SiGe, SiC or SiO₂, and no other material's, passivant's or step's energy was checked. On SiO₂ on Si(001) (model 3): The disorder of so small a cell leaves a built-in field of about 0.5 V/nm in the film, in HSE06, which shifts its levels with depth."}, {"for": ["25%: a dangling bond on Si, backed by three Si, with Si₀.₇₅Ge₀.₂₅"], "about": "Plane-wave PAW DFT, with waves that fade out about a cutoff of 510 eV and end at 561, the one k-point (¼, ¼, ¼) and 0.01 eV of Gaussian smearing. A learned potential proposed each route, and r²SCAN and HSE06 each relaxed its ends and its elastic band, unless a member's note says otherwise. The other hybrids are single points on HSE06's path, and the other functionals on r²SCAN's. Each member has its own lowest route, so the partner atoms can differ, as well as what the series changes. A route has a start and an end. Each is this route's own local minimum, with the reactants or the products side by side, and their lowest form can lie well under it. A site alone was relaxed once from the clean stack's structure, with no search for lower forms. Against 10 measured activation energies of H₂'s reaction with dangling bonds and of the H's loss, with zero-point terms, HSE06 was 0.35 eV off on average (16% of their size). That missed our marks, but beat predicting no change between like cases. The others' mean misses were: HISS 0.36 eV (17%), r²SCAN 0.39 eV (18%). At the Si and Ge of a channel, its barriers counted from H₂ in the gas were on average 0.33 eV too low (21%), and its energies to free an H atom 0.48 eV too high (18%). Some of the measured barriers count from H₂ dissolved in the oxide, which could move that first error by 0.1 eV (6%) either way. Those are all in Si, SiGe, SiC or SiO₂, and no other material's, passivant's or step's energy was checked. On SiO₂ on strained Si₀.₇₅Ge₀.₂₅(001): The disorder of so small a cell leaves a built-in field of about 0.5 V/nm in the film, in HSE06, which shifts its levels with depth. The alloy's order has two planes of pure Si and two of half Ge in turn, which a trend with depth will follow. The three planes beside interface 2 have no Ge."}, {"for": ["50%: a dangling bond on Si, backed by two Si and one Ge, with Si₀.₅Ge₀.₅"], "about": "Plane-wave PAW DFT, with waves that fade out about a cutoff of 510 eV and end at 561, the one k-point (¼, ¼, ¼) and 0.01 eV of Gaussian smearing. A learned potential proposed each route, and r²SCAN and HSE06 each relaxed its ends and its elastic band, unless a member's note says otherwise. The other hybrids are single points on HSE06's path, and the other functionals on r²SCAN's. Each member has its own lowest route, so the partner atoms can differ, as well as what the series changes. A route has a start and an end. Each is this route's own local minimum, with the reactants or the products side by side, and their lowest form can lie well under it. A site alone was relaxed once from the clean stack's structure, with no search for lower forms. Against 10 measured activation energies of H₂'s reaction with dangling bonds and of the H's loss, with zero-point terms, HSE06 was 0.35 eV off on average (16% of their size). That missed our marks, but beat predicting no change between like cases. The others' mean misses were: HISS 0.36 eV (17%), r²SCAN 0.39 eV (18%). At the Si and Ge of a channel, its barriers counted from H₂ in the gas were on average 0.33 eV too low (21%), and its energies to free an H atom 0.48 eV too high (18%). Some of the measured barriers count from H₂ dissolved in the oxide, which could move that first error by 0.1 eV (6%) either way. Those are all in Si, SiGe, SiC or SiO₂, and no other material's, passivant's or step's energy was checked. On SiO₂ on strained Si₀.₅Ge₀.₅(001): The disorder of so small a cell leaves a built-in field of about 0.5 V/nm in the film, in HSE06, which shifts its levels with depth."}], "members": [{"member": "0%: a dangling bond on Si, backed by three Si, with Si", "note": "In HSE06 and r²SCAN the H that is given off ends bonded to Si7 and Si15, and not as a free atom. In r²SCAN another route's end, with the products placed otherwise, lies 0.09 eV under this one's, so the barrier from there is that much higher.", "HSE06": 1.14, "HISS": 1.27, "LC-ωPBE": 1.35, "r²SCAN": 0.91, "r²SCAN+rVV10": 0.77, "RPBE": 1.3}, {"member": "25%: a dangling bond on Si, backed by three Si, with Si₀.₇₅Ge₀.₂₅", "note": "In HSE06 the H that is given off ends bonded to Si15, and not as a free atom. In r²SCAN the H that is given off ends bonded to Si7 and Si15, and not as a free atom. In r²SCAN another route's end, with the products placed otherwise, lies 0.14 eV under this one's, so the barrier from there is that much higher. The two paths differ in whether Si7–H210 changes, so some of the functionals' spread may come from that.", "HSE06": 1.13, "HISS": 1.26, "LC-ωPBE": 1.34, "r²SCAN": 0.9, "r²SCAN+rVV10": 0.76, "RPBE": 1.29}, {"member": "50%: a dangling bond on Si, backed by two Si and one Ge, with Si₀.₅Ge₀.₅", "note": "In HSE06 the step between the relaxed ends differs from its name, as Si7–Ge15 also breaks. In HSE06 and r²SCAN the H that is given off ends bonded to Si7, and not as a free atom. The two paths differ in whether Si7–Ge15 changes, so some of the functionals' spread may come from that.", "HSE06": 1.42, "HISS": 1.51, "LC-ωPBE": 1.41, "r²SCAN": 1.1, "r²SCAN+rVV10": 0.95, "RPBE": 1.49}], "agreement": {"margin": 0.05, "all methods": {"on_each_member's_sign": {"agree": 3, "disagree": 0}, "on_each_pair's_order": {"agree": 2, "disagree": 0, "too_close_to_tell": 1}}, "HISS against HSE06": {"on_each_member's_sign": {"agree": 3, "disagree": 0}, "on_each_pair's_order": {"agree": 2, "disagree": 0, "too_close_to_tell": 1}, "mean_difference": 0.117, "mean_absolute_difference_as_percent_of_the_mean_size": 9.5, "mean_absolute_difference_in_changes_between_members_as_percent_of_their_mean_size": 13.8}, "LC-ωPBE against HSE06": {"on_each_member's_sign": {"agree": 3, "disagree": 0}, "on_each_pair's_order": {"agree": 2, "disagree": 0, "too_close_to_tell": 1}, "mean_difference": 0.137, "mean_absolute_difference_as_percent_of_the_mean_size": 11.7, "mean_absolute_difference_in_changes_between_members_as_percent_of_their_mean_size": 75.9}, "r²SCAN against HSE06": {"on_each_member's_sign": {"agree": 3, "disagree": 0}, "on_each_pair's_order": {"agree": 2, "disagree": 0, "too_close_to_tell": 1}, "mean_difference": -0.26, "mean_absolute_difference_as_percent_of_the_mean_size": 21.1, "mean_absolute_difference_in_changes_between_members_as_percent_of_their_mean_size": 31.0}, "r²SCAN+rVV10 against HSE06": {"on_each_member's_sign": {"agree": 3, "disagree": 0}, "on_each_pair's_order": {"agree": 2, "disagree": 0, "too_close_to_tell": 1}, "mean_difference": -0.403, "mean_absolute_difference_as_percent_of_the_mean_size": 32.8, "mean_absolute_difference_in_changes_between_members_as_percent_of_their_mean_size": 34.5}, "RPBE against HSE06": {"on_each_member's_sign": {"agree": 3, "disagree": 0}, "on_each_pair's_order": {"agree": 2, "disagree": 0, "too_close_to_tell": 1}, "mean_difference": 0.13, "mean_absolute_difference_as_percent_of_the_mean_size": 10.6, "mean_absolute_difference_in_changes_between_members_as_percent_of_their_mean_size": 31.0}}}, {"quantity": "the reaction energy between the separated reactants and products, in eV", "methods_and_checks": [{"for": ["0%: a dangling bond on Si, backed by three Si, with Si"], "about": "Plane-wave PAW DFT, with waves that fade out about a cutoff of 510 eV and end at 561, the one k-point (¼, ¼, ¼) and 0.01 eV of Gaussian smearing. A learned potential proposed each route, and r²SCAN and HSE06 each relaxed its ends and its elastic band, unless a member's note says otherwise. The other hybrids are single points on HSE06's path, and the other functionals on r²SCAN's. Each member has its own lowest route, so the partner atoms can differ, as well as what the series changes. A route has a start and an end. Each is this route's own local minimum, with the reactants or the products side by side, and their lowest form can lie well under it. A site alone was relaxed once from the clean stack's structure, with no search for lower forms. Against 10 measured activation energies of H₂'s reaction with dangling bonds and of the H's loss, with zero-point terms, HSE06 was 0.35 eV off on average (16% of their size). That missed our marks, but beat predicting no change between like cases. The others' mean misses were: HISS 0.36 eV (17%), r²SCAN 0.39 eV (18%). At the Si and Ge of a channel, its barriers counted from H₂ in the gas were on average 0.33 eV too low (21%), and its energies to free an H atom 0.48 eV too high (18%). Some of the measured barriers count from H₂ dissolved in the oxide, which could move that first error by 0.1 eV (6%) either way. Those are all in Si, SiGe, SiC or SiO₂, and no other material's, passivant's or step's energy was checked. On SiO₂ on Si(001) (model 3): The disorder of so small a cell leaves a built-in field of about 0.5 V/nm in the film, in HSE06, which shifts its levels with depth."}, {"for": ["25%: a dangling bond on Si, backed by three Si, with Si₀.₇₅Ge₀.₂₅"], "about": "Plane-wave PAW DFT, with waves that fade out about a cutoff of 510 eV and end at 561, the one k-point (¼, ¼, ¼) and 0.01 eV of Gaussian smearing. A learned potential proposed each route, and r²SCAN and HSE06 each relaxed its ends and its elastic band, unless a member's note says otherwise. The other hybrids are single points on HSE06's path, and the other functionals on r²SCAN's. Each member has its own lowest route, so the partner atoms can differ, as well as what the series changes. A route has a start and an end. Each is this route's own local minimum, with the reactants or the products side by side, and their lowest form can lie well under it. A site alone was relaxed once from the clean stack's structure, with no search for lower forms. Against 10 measured activation energies of H₂'s reaction with dangling bonds and of the H's loss, with zero-point terms, HSE06 was 0.35 eV off on average (16% of their size). That missed our marks, but beat predicting no change between like cases. The others' mean misses were: HISS 0.36 eV (17%), r²SCAN 0.39 eV (18%). At the Si and Ge of a channel, its barriers counted from H₂ in the gas were on average 0.33 eV too low (21%), and its energies to free an H atom 0.48 eV too high (18%). Some of the measured barriers count from H₂ dissolved in the oxide, which could move that first error by 0.1 eV (6%) either way. Those are all in Si, SiGe, SiC or SiO₂, and no other material's, passivant's or step's energy was checked. On SiO₂ on strained Si₀.₇₅Ge₀.₂₅(001): The disorder of so small a cell leaves a built-in field of about 0.5 V/nm in the film, in HSE06, which shifts its levels with depth. The alloy's order has two planes of pure Si and two of half Ge in turn, which a trend with depth will follow. The three planes beside interface 2 have no Ge."}, {"for": ["50%: a dangling bond on Si, backed by two Si and one Ge, with Si₀.₅Ge₀.₅"], "about": "Plane-wave PAW DFT, with waves that fade out about a cutoff of 510 eV and end at 561, the one k-point (¼, ¼, ¼) and 0.01 eV of Gaussian smearing. A learned potential proposed each route, and r²SCAN and HSE06 each relaxed its ends and its elastic band, unless a member's note says otherwise. The other hybrids are single points on HSE06's path, and the other functionals on r²SCAN's. Each member has its own lowest route, so the partner atoms can differ, as well as what the series changes. A route has a start and an end. Each is this route's own local minimum, with the reactants or the products side by side, and their lowest form can lie well under it. A site alone was relaxed once from the clean stack's structure, with no search for lower forms. Against 10 measured activation energies of H₂'s reaction with dangling bonds and of the H's loss, with zero-point terms, HSE06 was 0.35 eV off on average (16% of their size). That missed our marks, but beat predicting no change between like cases. The others' mean misses were: HISS 0.36 eV (17%), r²SCAN 0.39 eV (18%). At the Si and Ge of a channel, its barriers counted from H₂ in the gas were on average 0.33 eV too low (21%), and its energies to free an H atom 0.48 eV too high (18%). Some of the measured barriers count from H₂ dissolved in the oxide, which could move that first error by 0.1 eV (6%) either way. Those are all in Si, SiGe, SiC or SiO₂, and no other material's, passivant's or step's energy was checked. On SiO₂ on strained Si₀.₅Ge₀.₅(001): The disorder of so small a cell leaves a built-in field of about 0.5 V/nm in the film, in HSE06, which shifts its levels with depth."}], "members": [{"member": "0%: a dangling bond on Si, backed by three Si, with Si", "note": "In HSE06 and r²SCAN the H that is given off ends bonded to Si7 and Si15, and not as a free atom. In r²SCAN another route's end, with the products placed otherwise, lies 0.09 eV under this one's, so the barrier from there is that much higher.", "HSE06": 0.45, "HISS": 0.34, "LC-ωPBE": 0.29, "r²SCAN": 0.35, "r²SCAN+rVV10": 0.27, "RPBE": 0.74}, {"member": "25%: a dangling bond on Si, backed by three Si, with Si₀.₇₅Ge₀.₂₅", "note": "In HSE06 the H that is given off ends bonded to Si15, and not as a free atom. In r²SCAN the H that is given off ends bonded to Si7 and Si15, and not as a free atom. In r²SCAN another route's end, with the products placed otherwise, lies 0.14 eV under this one's, so the barrier from there is that much higher. The two paths differ in whether Si7–H210 changes, so some of the functionals' spread may come from that.", "HSE06": 0.45, "HISS": 0.34, "LC-ωPBE": 0.28, "r²SCAN": 0.35, "r²SCAN+rVV10": 0.27, "RPBE": 0.73}, {"member": "50%: a dangling bond on Si, backed by two Si and one Ge, with Si₀.₅Ge₀.₅", "note": "In HSE06 the step between the relaxed ends differs from its name, as Si7–Ge15 also breaks. In HSE06 and r²SCAN the H that is given off ends bonded to Si7, and not as a free atom. The two paths differ in whether Si7–Ge15 changes, so some of the functionals' spread may come from that.", "HSE06": 0.44, "HISS": 0.32, "LC-ωPBE": 0.26, "r²SCAN": 0.33, "r²SCAN+rVV10": 0.25, "RPBE": 0.73}], "agreement": {"margin": 0.05, "all methods": {"on_each_member's_sign": {"agree": 3, "disagree": 0}, "on_each_pair's_order": {"agree": 0, "disagree": 0, "too_close_to_tell": 3}}, "HISS against HSE06": {"on_each_member's_sign": {"agree": 3, "disagree": 0}, "on_each_pair's_order": {"agree": 0, "disagree": 0, "too_close_to_tell": 3}, "mean_difference": -0.113, "mean_absolute_difference_as_percent_of_the_mean_size": 25.4, "mean_absolute_difference_in_changes_between_members_as_percent_of_their_mean_size": null}, "LC-ωPBE against HSE06": {"on_each_member's_sign": {"agree": 3, "disagree": 0}, "on_each_pair's_order": {"agree": 0, "disagree": 0, "too_close_to_tell": 3}, "mean_difference": -0.17, "mean_absolute_difference_as_percent_of_the_mean_size": 38.1, "mean_absolute_difference_in_changes_between_members_as_percent_of_their_mean_size": null}, "r²SCAN against HSE06": {"on_each_member's_sign": {"agree": 3, "disagree": 0}, "on_each_pair's_order": {"agree": 0, "disagree": 0, "too_close_to_tell": 3}, "mean_difference": -0.103, "mean_absolute_difference_as_percent_of_the_mean_size": 23.1, "mean_absolute_difference_in_changes_between_members_as_percent_of_their_mean_size": null}, "r²SCAN+rVV10 against HSE06": {"on_each_member's_sign": {"agree": 3, "disagree": 0}, "on_each_pair's_order": {"agree": 0, "disagree": 0, "too_close_to_tell": 3}, "mean_difference": -0.183, "mean_absolute_difference_as_percent_of_the_mean_size": 41.0, "mean_absolute_difference_in_changes_between_members_as_percent_of_their_mean_size": null}, "RPBE against HSE06": {"on_each_member's_sign": {"agree": 3, "disagree": 0}, "on_each_pair's_order": {"agree": 0, "disagree": 0, "too_close_to_tell": 3}, "mean_difference": 0.287, "mean_absolute_difference_as_percent_of_the_mean_size": 64.2, "mean_absolute_difference_in_changes_between_members_as_percent_of_their_mean_size": null}}}]}